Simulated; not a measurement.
{"subject": "Diffusion of one In adatom on bare InAs(110)", "series": ["Adatoms on bare InAs(110), in which the adatom changes", "In adatoms on bare faces of compounds and semiconductors, in which the substrate changes"], "substrate": "The cell has In₃₀As₃₀ and one adatom, in 12.90 × 12.16 Å at 90°, and is 24.6 Å high. The slab was cut from the bulk crystal, with 5 atomic layers and a bare, relaxed back. The lowest 2 are held. Its lattice constants are r²SCAN+rVV10's. The clean slab was relaxed in each semilocal method, also from one random shake, which found nothing lower by over 0.02 eV.", "method": {"r²SCAN+rVV10": "Plane-wave PAW in the DFT code, with a cutoff of 450 eV (the middle of a smooth one), 2 × 2 k-points shifted off Γ, Gaussian smearing of 0.01 eV extrapolated to zero, and a dipole correction. Spin is collinear, with a free moment. Each site and saddle is converged to 0.03 eV/Å on DFT's own forces, and each saddle's DFT curvature along its path is negative or nearly zero, unless a doubt says otherwise. Forces had an SCF tolerance of 1e-6 eV an atom, which is looser than the default. Each energy had the default, and the program's search for lower electronic states.", "rev-vdW-DF2": "Converged in the same way in the same cell, with a cutoff of 420 eV. Its points began at r²SCAN+rVV10's, and it had no search of its own for other sites or paths.", "PBEsol": "Converged in the same way in the same cell, with a cutoff of 420 eV. Its points began at r²SCAN+rVV10's, and it had no search of its own for other sites or paths.", "HSE06+D3(BJ)": "Single points on r²SCAN+rVV10's structures, at 420 eV, with the search for lower electronic states. D3 has its published weights, under which its coefficients can jump along a path, so the barriers are HSE06's without it. Only each route's highest saddle was repeated.", "search": "The learned potential PET-MAD-S v1.6.0, corrected to this case's 67 r²SCAN+rVV10 points, proposed the structures. From 16 unlike places it found 3 sites and traced 5 paths between sites. Exchange with the surface's atoms isn't covered. Every energy here is DFT's, but which sites a saddle joins, and the stability of each point in other directions, rest on that corrected potential. Further rounds let routes stop at minima beneath the surface that lie above the lowest site, but DFT converged no lower route, so the sites and routes are the earlier rounds'.", "left_out": "The energies have no zero-point or thermal part, and no spin–orbit coupling. The cell is neutral, and the surface has no defects but those named."}, "known_errors": ["Against 87 measured barriers on flat faces, mostly of metals, r²SCAN+rVV10's median error is 26% (0.08 eV), more often too high than too low, which misses our mark of 20%. Between cases that share an adatom or a substrate and differ by over 0.1 eV, it has the right order in 169 of 186 pairs, with a mean error of 47% of the mean difference. The measurements have errors too, and those of different laboratories sometimes differ severalfold. Only 9 of them aren't on metals (Ge(001), Si(001), TiO2(110), graphene), and there the median error is 31% (0.09 eV), or 26% in PBEsol.", "Against 26 measured adsorption energies of metal atoms, nearly all on metals, r²SCAN+rVV10's median error is 26% (0.53 eV; always guessing the measured median gives 15%), and it binds too strongly in 21. That misses our mark of 10%.", "A harder search from other starts, begun on another potential, was made for 19 random cases of this sort (4 slower ones, on the less symmetric faces above all, had not ended, and may do worse). It changed 1 of 18 barriers by over 0.03 eV (+0.12 eV), and 3 more had a value in only one of the searches. Rearranged structures are only met by chance, and it met one over 0.1 eV below the usual search's lowest in 4 of those cases. In one its lowest site was 0.1 eV (3%) lower.", "Thicker or wider slabs of this sort weren't tried with an adatom."], "meanings": "An adsorption energy is from the clean slab and the free atom, and is negative where the atom binds. A barrier for hopping is the highest saddle on the lowest route that was found from the adatom's lowest site to a copy of it, less that site's energy. A structure counts as rearranged, and not as a site, if an atom of the slab has left its place, or if the adatom lies over 2 Å below where it would touch the slab from above (by covalent radii).", "energies_eV": {"barrier for hopping, in the easiest direction": {"r²SCAN+rVV10": 0.188, "rev-vdW-DF2": 0.169, "PBEsol": 0.282, "HSE06": 0.17}, "barrier for hopping, in any other direction": {"r²SCAN+rVV10": 0.534, "rev-vdW-DF2": 0.513, "PBEsol": 0.624, "HSE06": 0.445}, "adsorption energy": {"r²SCAN+rVV10": -2.036, "rev-vdW-DF2": -1.913, "PBEsol": -2.116, "HSE06+D3(BJ)": -2.052}}, "agreement_between_methods": ["The barrier for hopping spans 0.113 eV among these 4 methods, or 56% of their mean size.", "The adsorption energy spans 0.203 eV among these 4 methods, or 10% of their mean size.", "They agree on the sign of each energy that more than one of them gives."], "rates_per_second": {"about": "At 25, 100, 250 and 400 °C, for crossing one copy of that saddle from the site that its barrier counts from, by transition-state theory with no tunnelling or recrossing. Every method takes r²SCAN+rVV10's prefactors, which treat the adatom alone, on a held slab, as a quantum harmonic oscillator. The prefactors haven't been checked against measurements, and an error of 0.1 eV in a barrier changes a rate 49-fold at 25 °C and 5.6-fold at 400 °C.", "hopping, in the easiest direction": {"prefactor": "1.3e12, 1.3e12, 1.3e12, 1.3e12 (from vibrations of 1.5, 1.5 and 2.4 THz at the site, and 1.8 and 2.3 THz across the saddle)", "note": "The barrier is under 3 kT from 400 °C in rev-vdW-DF2 and HSE06. The motion is then no longer by separate hops, and the rate is only a scale.", "r²SCAN+rVV10": "8.9e8, 3.9e9, 2.1e10, 5.2e10", "rev-vdW-DF2": "1.9e9, 7.0e9, 3.2e10, 7.3e10", "PBEsol": "2.3e7, 2.1e8, 2.6e9, 1.0e10", "HSE06": "1.8e9, 6.8e9, 3.1e10, 7.1e10", "fastest_over_slowest": "81, 34, 12, 7"}, "hopping, in any other direction": {"prefactor": "1.5e12, 1.5e12, 1.5e12, 1.5e12 (from vibrations of 1.5, 1.5 and 2.4 THz at the site, and 1.3 and 2.7 THz across the saddle)", "r²SCAN+rVV10": "1.5e3, 9.5e4, 1.1e7, 1.5e8", "rev-vdW-DF2": "3.3e3, 1.8e5, 1.8e7, 2.2e8", "PBEsol": "4.4e1, 5.8e3, 1.5e6, 3.3e7", "HSE06": "4.6e4, 1.5e6, 8.0e7, 7.2e8", "fastest_over_slowest": "1.1e3, 2.6e2, 53, 22"}}, "routes_in_r²SCAN+rVV10": {"barrier for hopping, in the easiest direction": "The route runs along the [1-10] chains. On the corrected potential the route has 2 moves, of 2.3 and 2.4 Å, and advances by (4.3, 0.0) Å.", "barrier for hopping, in any other direction": "The route runs across the [1-10] chains. On the corrected potential the route has 2 moves, of 4.4 and 1.9 Å, and advances by (0.0, 6.1) Å."}, "sites_and_saddles_in_r²SCAN+rVV10": {"lowest site": {"nearest_neighbours_A": "2 As at 3.04, 1 In at 3.05", "height_over_the_clean_slab's_outermost_atom_A": 1.19, "most_displaced_atom_of_the_slab": "In, by 0.54 Å", "adatom's_Bader_charge_e": 0.41, "adatom's_Hirshfeld_moment_muB": 0.32, "cell's_moment_muB": 1.0, "highest_filled_and_lowest_empty_level_at_the_sampled_k_points_from_the_vacuum_eV": {"r²SCAN+rVV10": [-4.3, -3.73], "HSE06+D3(BJ)": [-4.29, -3.56]}, "atoms_around_the_adatom_A": "In 0.00 0.00 0.00; As -2.09 -1.81 -1.26; As 2.09 -1.81 -1.26; In 0.00 2.67 -1.49; In 0.00 -3.19 -1.99; As 0.00 1.08 -3.64; In -2.11 -0.47 -3.59; In 2.12 -0.47 -3.59"}, "saddle of the hop in the easiest direction": {"energy_over_the_lowest_site_eV": 0.188, "nearest_neighbours_A": "1 As at 2.93, 1 In at 3.06", "height_over_the_clean_slab's_outermost_atom_A": 1.41, "most_displaced_atom_of_the_slab": "In, by 0.49 Å", "adatom's_Bader_charge_e": 0.38, "adatom's_Hirshfeld_moment_muB": 0.38, "cell's_moment_muB": 1.0, "highest_filled_and_lowest_empty_level_at_the_sampled_k_points_from_the_vacuum_eV": {"r²SCAN+rVV10": [-4.35, -3.7], "HSE06+D3(BJ)": [-4.36, -3.52]}, "adatom's_rough_share_of_the_motion_along_the_path": 0.89, "atoms_around_the_adatom_A": "In 0.00 0.00 0.00; As -0.85 -2.34 -1.55; In 1.27 2.16 -1.76; As -0.87 3.72 -1.37; In -0.84 -0.97 -3.86; As 1.29 0.56 -3.87"}, "saddle of the hop in another direction": {"energy_over_the_lowest_site_eV": 0.534, "nearest_neighbours_A": "1 As at 2.91, 1 In at 3.00", "height_over_the_clean_slab's_outermost_atom_A": 2.31, "most_displaced_atom_of_the_slab": "In, by 0.44 Å", "adatom's_Bader_charge_e": 0.41, "adatom's_Hirshfeld_moment_muB": 0.3, "cell's_moment_muB": 1.0, "highest_filled_and_lowest_empty_level_at_the_sampled_k_points_from_the_vacuum_eV": {"r²SCAN+rVV10": [-4.23, -3.52], "HSE06+D3(BJ)": [-4.25, -3.33]}, "adatom's_rough_share_of_the_motion_along_the_path": 0.95, "atoms_around_the_adatom_A": "In 0.00 0.00 0.00; As -1.33 0.92 -2.41; In 0.87 -0.66 -2.79; As 2.91 0.96 -2.30; In -3.55 -0.32 -3.01; In -1.32 2.29 -4.67; As 0.81 -2.31 -4.79"}, "other site 1": {"energy_over_the_lowest_site_eV": 0.042, "nearest_neighbours_A": "1 As at 2.95, 2 In at 3.18, 1 As at 3.55, 1 In at 3.65", "height_over_the_clean_slab's_outermost_atom_A": 0.89, "most_displaced_atom_of_the_slab": "In, by 0.29 Å", "adatom's_Bader_charge_e": 0.34, "adatom's_Hirshfeld_moment_muB": 0.29, "cell's_moment_muB": 1.0, "highest_filled_and_lowest_empty_level_at_the_sampled_k_points_from_the_vacuum_eV": {"r²SCAN+rVV10": [-4.62, -3.99]}, "atoms_around_the_adatom_A": "In 0.00 0.00 0.00; As 0.00 -2.77 -1.02; In -2.12 1.93 -1.36; In 2.13 1.94 -1.36; As 0.00 3.43 -0.90; In 0.00 -1.43 -3.36; As -2.14 0.13 -3.30; As 2.14 0.12 -3.30"}}, "clean_surface": {"band_edges_on_a_Γ_centred_2x2_mesh_from_the_vacuum_eV": {"r²SCAN+rVV10": [-5.1, -4.14], "HSE06+D3(BJ)": [-5.23, -3.97]}, "the_same_at_the_k_points_of_the_adatom's_runs,_which_can_miss_the_edges": {"r²SCAN+rVV10": [-5.4, -3.71], "HSE06+D3(BJ)": [-5.54, -3.54]}}, "free_atom": {"moment_muB": {"r²SCAN+rVV10": 1.0, "rev-vdW-DF2": 1.0, "PBEsol": 1.0, "HSE06+D3(BJ)": 1.0}}, "run_times": ["r²SCAN+rVV10 relaxation of a clean slab (60 atoms): 108 s on 16 vCPUs (AMD EPYC).", "search for sites and paths on the learned potential PET-MAD-S v1.6.0 (61 atoms): 118 s on 8 vCPUs (AMD EPYC).", "r²SCAN+rVV10 single points that steer the search in the DFT code, 16 runs (61 atoms): 83 to 356 s each on 16 vCPUs (AMD EPYC, AMD EPYC 9755, Intel Xeon, Intel Xeon 6975P-C).", "search for sites and paths on the learned potential PET-MAD-S v1.6.0, corrected to the DFT points so far, 7 runs (61 atoms): 217 to 410 s each on 8 vCPUs (AMD EPYC).", "r²SCAN+rVV10 points that settle a minimum, and its search for lower states, in the DFT code, 3 runs (61 atoms): 404 to 509 s each on 16 vCPUs (AMD EPYC, AMD EPYC 9755, Intel Xeon).", "r²SCAN+rVV10 points that settle a saddle, and its search for lower states, in the DFT code, 3 runs (61 atoms): 640 to 826 s each on 16 vCPUs (AMD EPYC, Intel Xeon).", "r²SCAN+rVV10 single point of a clean slab, with the search for lower states, in the DFT code (60 atoms): 151 s on 16 vCPUs (AMD EPYC).", "r²SCAN+rVV10 states of a free atom in the DFT code (1 atoms): 169 s on 8 vCPUs (AMD EPYC).", "r²SCAN+rVV10 single point of a clean slab, for its band edges, in the DFT code (60 atoms): 16 s on one H200.", "r²SCAN+rVV10 single points for the adatom's vibrations in the DFT code, 3 runs (61 atoms): 520 to 1,116 s each on 16 vCPUs (AMD EPYC 9755, Intel Xeon).", "rev-vdW-DF2 relaxation of a clean slab, 2 runs (60 atoms): 60 to 90 s each on 16 vCPUs (AMD EPYC).", "rev-vdW-DF2 single point of a clean slab, with the search for lower states, in the DFT code (60 atoms): 99 s on 16 vCPUs (AMD EPYC).", "rev-vdW-DF2 states of a free atom in the DFT code (1 atoms): 131 s on 8 vCPUs (AMD EPYC).", "rev-vdW-DF2 points that settle a minimum, and its search for lower states, in the DFT code, 2 runs (61 atoms): 336 to 491 s each on 16 vCPUs (AMD EPYC 9755, Intel Xeon).", "rev-vdW-DF2 points that settle a saddle, and its search for lower states, in the DFT code, 3 runs (61 atoms): 281 to 325 s each on 16 vCPUs (AMD EPYC, Intel Xeon, Intel Xeon 6975P-C).", "PBEsol relaxation of a clean slab, 2 runs (60 atoms): 11 to 75 s each on 16 vCPUs (AMD EPYC).", "PBEsol single point of a clean slab, with the search for lower states, in the DFT code (60 atoms): 97 s on 16 vCPUs (AMD EPYC).", "PBEsol states of a free atom in the DFT code (1 atoms): 49 s on 8 vCPUs (AMD EPYC).", "PBEsol points that settle a minimum, and its search for lower states, in the DFT code, 2 runs (61 atoms): 326 to 1,189 s each on 16 vCPUs (AMD EPYC, Intel Xeon).", "PBEsol points that settle a saddle, and its search for lower states, in the DFT code, 3 runs (61 atoms): 329 to 891 s each on 16 vCPUs (Intel Xeon, Intel Xeon 6975P-C).", "HSE06+D3(BJ) single point of a clean slab, with the search for lower states, in the DFT code (60 atoms): 39 s on one H200.", "HSE06+D3(BJ) states of a free atom in the DFT code (1 atoms): 73 s on 8 vCPUs (AMD EPYC).", "HSE06+D3(BJ) single point of a clean slab, for its band edges, in the DFT code (60 atoms): 11 s on one H200.", "HSE06+D3(BJ) single points, with the search for lower states, in the DFT code (61 atoms): 2,800 s on 32 vCPUs (AMD EPYC)."]}